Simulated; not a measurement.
{"formula": "SrCoN3", "space_group": "Cmcm", "property": "relaxed structure and formation energy", "method": {"name": "r²SCAN", "program": "dft", "known_error": "On magnetic metals in our tests, it missed measured formation enthalpies by 0.08 eV per atom and volumes by 2% on average. Its competing phases and elements may have used any of our builds. Put on one zero, their energies agreed within 0.13 meV per atom in nine of ten, but about one magnetic run in fifty ended in another state."}, "notes": ["A learned potential took the relaxation's first steps, and DFT finished it. No distortion of lower symmetry was looked for, except any that an order of spins or orbitals brings, so the crystal may be unstable against one.", "The hull is built from a list of measured and predicted phases of these elements, in the same method. Most of those were relaxed by a learned potential and then loosely by DFT, which in a few left the potential's cell as it was.", "In our tests the cohesive energies of 22 transition metals missed by 0.4 eV per atom on average, and a compound carries its elements' errors in proportion.", "The states at the Fermi level are averaged over about 0.1 eV.", "A label such as N1 counts that element's sites, in the structure's order.", "r²SCAN can give a metal moments that are too large, or that the real one lacks, and can choose the wrong order."], "caution": "Some of these results are doubtful; see the notes after them.", "structure": {"cell": {"a": 3.965, "b": 12.164, "c": 5.591}, "sites": [["Sr", "4c", 0, 0.3869, 0.25], ["Co", "4c", 0, 0.0923, 0.25], ["N", "4a", 0, 0, 0], ["N", "8g", 0.1517, 0.6955, 0.25]], "relaxed_in": "r²SCAN", "before_relaxation": {"source": "a calculated one from the Open Quantum Materials Database", "space_group": "Cmcm", "cell": {"a": 3.927, "b": 12.076, "c": 5.585}, "sites": [["Sr", "4c", 0, 0.3823, 0.25], ["Co", "4c", 0, 0.0886, 0.25], ["N", "4a", 0, 0, 0], ["N", "8g", 0.1562, 0.6952, 0.25]]}}, "values": {"formation_energy_eV_per_atom": -0.371, "energy_above_hull_meV_per_atom": 25, "cohesive_energy_eV_per_atom": 4.55, "band_gap_eV": 0.0, "states_at_fermi_level_per_eV_per_atom": 0.17, "unenhanced_sommerfeld_coefficient_mJ_per_K2_per_mol_of_atoms": 0.4, "density_g_per_cm3": 4.65, "volume_Å3_per_atom": 13.48, "magnetic_order": "antiferromagnetic", "kind_of_order_is_decided_in_this_method": false, "net_moment_μB_per_formula_unit": 0.0, "dimensions_of_bonding": 3, "is_polar": false, "nearest_neighbours_Å": {"N–N": 1.2, "Co–N": 1.79, "Sr–N": 2.71}, "neighbours": {"Sr": "10 N (2 at 2.71, 4 at 2.79 and 4 at 3.03 Å) [2 more N at 3.48 Å]", "Co": "4 N (2 at 1.79 and 2 at 1.87 Å) [CoN₄ tetrahedron, angles 95 to 115°]", "N1": "2 Co at 1.79 Å (180° apart) and 4 Sr at 2.79 Å", "N2": "1 N at 1.20 Å, 1 Co at 1.87 Å (N–N–Co 138°) and 3 Sr (1 at 2.71 and 2 at 3.03 Å)"}, "shortest_distances_of_other_pairs_Å": {"Sr–Co": 3.19, "Co–Co": 3.59, "Sr–Sr": 3.92}, "lowest_mixture_of_other_formulas": [{"formula": "SrN2", "space_group": "I4/mmm", "share_of_atoms": 0.6, "formation_energy_eV_per_atom": -0.654, "structure_is_from": "the Materials Project"}, {"formula": "N2", "space_group": "Pa-3", "share_of_atoms": 0.2, "formation_energy_eV_per_atom": -0.016, "structure_is_from": "the Materials Project"}, {"formula": "Co", "share_of_atoms": 0.2}], "energy_above_that_mixture_meV_per_atom": 24}, "notes_on_the_results": {"notes": ["Through its 10 N, Sr shares edges with 10 Sr and 7 Co, and corners with 4 Sr. Through its 4 N, Co shares edges with 7 Sr, and corners with 2 Co (Co–N–Co 180°).", "The formation energy is relative to fcc Sr (ferromagnetic in r²SCAN, unlike the real metal; the moments lower that metal by about 8 meV per Sr atom), ferromagnetic fcc Co (lower in r²SCAN than its usual form) and N₂ molecules.", "The crystal lies 25 meV per atom above another structure of this formula, one from Alexandria in space group C2/m. That structure has a formation energy of −0.397 eV per atom and 16.6 Å³ per atom, and is listed with 10 atoms in its primitive cell. On its own mesh of k-points, that structure's gap is 0.5 eV in r²SCAN (a full calculation may find another magnetic order, and a gap that differs by about 1 eV).", "The magnetic order is undecided, since the lowest states are too close to rank with confidence.", "It has no gap, as the valence and conduction bands overlap, by at least 0.43 eV.", "Its bands, in r²SCAN, touch or overlap only slightly, and that functional can close a real gap."]}, "run_times": {"relaxation_and_ground_state": ["The learned potential PET-OMat, first guess at the structure, which DFT may not use (10 atoms): 9 s on 4 vCPUs (AMD EPYC).", "r²SCAN single point, 10 runs (10 atoms): from 13 s (240 k-points, light settings) to 41 s (240 k-points, spin-polarised, light settings) on 4 vCPUs (Intel Xeon), summing to 4.3 min.", "r²SCAN single point, 14 runs (spin-polarised): from 6 s (20 atoms, 120 k-points, light settings) to 45 s (40 atoms, 80 k-points, light settings) on 16 vCPUs, summing to 3.0 min.", "r²SCAN relaxation, 4 runs: from 10 s (10 atoms, 320 k-points, spin-polarised, 7 steps) to 32 s (10 atoms, 648 k-points, spin-polarised, 4 steps) on 16 vCPUs, summing to 79 s.", "r²SCAN single point with band energies, 3 runs (20 atoms, 324 k-points, spin-polarised): from 20 s (bands at 38 k-points) to 50 s (bands at 40 k-points) on 16 vCPUs, summing to 91 s.", "Together these used 1.8 vCPU-hours."]}}